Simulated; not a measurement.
{"formula": "Pd12Cu5Au", "space_group": "C2/m", "property": "electric field gradients and quadrupole couplings", "method": {"name": "r²SCAN", "program": "our DFT code", "known_error": "These runs use's own PAW data, which differ from the ground state's."}, "notes": ["The gradients are for atoms at rest. Vzz is the tensor's principal value of largest size. A coupling is the size of eQVzz/h, for the isotope's tabulated quadrupole moment Q (Stone, IAEA, INDC(NDS)-0833, 2021). A site's number counts its element's sites in the structure's order.", "Spin–orbit coupling is left out, which can move the gradients at and beside Au. In our tests it moved some heavy elements' by next to nothing, and Bi's in Bi₂Se₃ by over half."], "caution": "Some of these results are doubtful; see the notes after them.", "structure": {"cell": {"a": 14.071, "b": 8.22, "c": 4.687, "beta": 109.03}, "sites": [["Pd", "4g", 0, 0.33, 0], ["Pd", "4h", 0, 0.159, 0.5], ["Pd", "8j", 0.1666, 0.1613, 0.9953], ["Pd", "8j", 0.1699, 0.3354, 0.4999], ["Cu", "2a", 0, 0, 0], ["Cu", "4i", 0.1656, 0, 0.4941], ["Cu", "4i", 0.3313, 0, 0.9934], ["Au", "2d", 0, 0.5, 0.5]], "relaxed_in": "r²SCAN", "starting_structure": "a calculated one from the Alexandria database"}, "values": {"sites": {"Pd1": {"Vzz_1e21_V_per_m2": 1.54, "asymmetry": 0.08, "isotope": "105Pd", "quadrupole_coupling_size_MHz": 24.6, "highest_NQR_line_MHz": 7.37}, "Pd2": {"Vzz_1e21_V_per_m2": -1.94, "asymmetry": 0.87, "isotope": "105Pd", "quadrupole_coupling_size_MHz": 30.9, "highest_NQR_line_MHz": 8.35}, "Pd3": {"Vzz_1e21_V_per_m2": -2.1, "asymmetry": 0.67, "isotope": "105Pd", "quadrupole_coupling_size_MHz": 33.6, "highest_NQR_line_MHz": 9.38}, "Pd4": {"Vzz_1e21_V_per_m2": 1.39, "asymmetry": 0.86, "isotope": "105Pd", "quadrupole_coupling_size_MHz": 22.1, "highest_NQR_line_MHz": 5.99}, "Cu1": {"Vzz_1e21_V_per_m2": -0.92, "asymmetry": 0.58, "isotope": "63Cu", "quadrupole_coupling_size_MHz": 4.91, "highest_NQR_line_MHz": 2.59}, "Cu2": {"Vzz_1e21_V_per_m2": -1.18, "asymmetry": 0.23, "isotope": "63Cu", "quadrupole_coupling_size_MHz": 6.27, "highest_NQR_line_MHz": 3.16}, "Cu3": {"Vzz_1e21_V_per_m2": -0.79, "asymmetry": 0.73, "isotope": "63Cu", "quadrupole_coupling_size_MHz": 4.21, "highest_NQR_line_MHz": 2.29}, "Au": {"Vzz_1e21_V_per_m2": -4.63, "asymmetry": 0.32, "Vzz_axis": "at 40° to its shortest bond (to Pd)", "isotope": "197Au", "quadrupole_coupling_size_MHz": 61.2, "highest_NQR_line_MHz": 31.1}}}, "ground_state": {"method": "r²SCAN", "program": "our DFT code", "energy_above_hull_meV_per_atom": 26, "magnetic_order": "none"}, "notes_on_the_results": {"notes": ["At Au, a coarser mesh of k-points changes the gradient by 8%.", "By Löwdin's projections in our DFT code, Au's d orbitals hold 9.69 electrons, and dxy + dx²−y² − (dxz + dyz)/2 − dz² is +0.01, with z along the axis of Vzz. These counts move charge from anions to cations, so they compare only between sites with like neighbours, and to about 0.03 electron. A positive imbalance makes Vzz more positive, but uneven p orbitals, which aren't counted, often outweigh it.", "The gradient at Pd1, Pd2, Pd3 and Pd4 is what is left of large parts that cancel. In our repeats of gradients over 0.3 × 10²¹ V/m² that passed our other checks, our DFT code's and VASP's sizes differed by over a quarter at 3 of 36 sites of Pd.", "The gradient at Au is less sure than the known error says. Those of linear gold(I) were 11 to 38% too small, and those of square-planar gold(III) up to 1.9 mm/s off, most of all where the measured one is near zero.", "At Pd1, Pd2, Pd3, Pd4, Cu1, Cu2 and Cu3, a coarser mesh of k-points may change the gradient by up to a quarter, or by 0.04 × 10²¹ V/m² where it is small.", "Where the asymmetry is near 1, Vzz's sign and axis say little."]}, "run_times": {"this_property": ["Our DFT code, r²SCAN single point with electric field gradients (18 atoms, 768 k-points): 2.1 min on 16 vCPUs (Intel Xeon).", "Our DFT code, r²SCAN single point with electric field gradients on a coarser k-mesh as a check (18 atoms, 324 k-points): 61 s on 4 vCPUs (Intel Xeon).", "Our DFT code, r²SCAN single point (18 atoms, 768 k-points): 2.8 min on 16 vCPUs (Intel Xeon).", "Together these used 84 vCPU-minutes."]}}